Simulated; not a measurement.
{"formula": "In3PTe3", "space_group": "Pmn2_1", "property": "electronic permittivity and Born charges", "method": {"name": "HSE06 perturbation theory, with the ions held, on the structure from r²SCAN+rVV10", "program": "dft", "known_error": "In our tests of HSE06 on 19 crystals without moments, the electronic permittivity was typically 2% from the measured one, and at worst 35% too low."}, "notes": ["The structure's stability wasn't tested in HSE06.", "The remaining notes are on the crystal's structure and ground state.", "The ground state's two gaps alone don't show whether spin–orbit coupling has inverted the bands."], "caution": "Some of these results are doubtful; see the notes after them.", "structure": {"cell": {"a": 4.305, "b": 17.345, "c": 6.123}, "sites": [["In", "2a", 0, 0.0549, 0], ["In", "2a", 0, 0.57, 0.0327], ["In", "2a", 0, 0.8169, 0.0387], ["P", "2a", 0, 0.9414, 0.2652], ["Te", "2a", 0, 0.1941, 0.2392], ["Te", "2a", 0, 0.4234, 0.2325], ["Te", "2a", 0, 0.6925, 0.3129]], "relaxed_in": "r²SCAN+rVV10", "starting_structure": "a calculated one, made by putting other elements into a structure from the Materials Project or the Crystallography Open Database and relaxing it with the learned potential PET-OMat"}, "values": {"electronic_permittivity": null, "refractive_index": null, "principal_refractive_indices": null, "birefringence": null, "reflectance_below_the_gap": null, "electronic_polarisability_Å3_per_formula_unit": null, "electronic_permittivity_tensor": null, "born_charges_e": null}, "ground_state": {"method": "r²SCAN+rVV10", "program": "dft", "energy_above_hull_meV_per_atom": 16, "magnetic_order": "none"}, "notes_on_the_results": {"notes": ["The numbers that follow are only as calculated, and are too unsure to count as results. The response to a field didn't converge with the k-points of our usual mesh, and no finer one was run.", "Electronic permittivity ε∞, with the ions held: 8.23 along a, 8.38 along b and 8.35 along c, with a mean of 8.32. Well below the gap and above the vibrations, the mean gives a refractive index of 2.884, and the birefringence is 0.027.", "Born charges in e, as means over directions, with their range over an element's sites: In +2.67 to +2.78, P −2.63, Te −1.97 to −1.65.", "Where the gap without exact exchange is narrow or closed, as it is here, HSE06's electronic permittivity can be far off.", "Spin–orbit coupling may invert the bands, and these values, which leave it out, could then be far off.", "The remaining notes are on the crystal's structure and ground state.", "In r²SCAN+rVV10, a gap as narrow as this crystal's is often half the real one, or less."]}, "run_times": {"this_property": ["HSE06 single point (14 atoms, 16 k-points): 34 s on 16 vCPUs (Intel Xeon).", "HSE06 DFPT permittivity and Born charges with their ground state (14 atoms, 16 k-points): 14 min on 32 vCPUs (Intel Xeon).", "Together these used 7.7 vCPU-hours."]}}